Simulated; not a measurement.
{"formula": "C6H10AuCl", "space_group": "P4_1", "property": "Bader charges", "method": {"name": "r²SCAN+rVV10, with Bader's analysis of the density", "program": "our DFT code", "known_error": "In our tests on over 100 crystals, our DFT code's and VASP's mean charges of an element differed by 0.01 e in the median, and by about 0.3 e at most, in perchlorates, where our DFT code's match a calculation with all the electrons."}, "notes": ["Sites are numbered by element in the order of the structure's list, and are given only where an element's atoms differ by 0.05 e or more.", "A Bader charge is not an oxidation state: in a salt it's usually smaller, and in an alloy it also counts how the atoms share the space.", "Our own script averages the atoms' charges, and gives any maximum of the density on a bond between two like atoms of a non-metal or metalloid to those atoms.", "The values leave out spin–orbit coupling.", "The remaining notes are on the crystal's structure and ground state.", "In a crystal of molecules, the gap in r²SCAN+rVV10 was typically 35 to 45% narrower than by G₀W₀ in our tests.", "With spin–orbit coupling a gap in r²SCAN+rVV10 is usually too narrow, so it needn't be nearer the real one than the gap without."], "values": {"mean_charges_e": {"Au": 0.32, "C": -0.03, "H": 0.04, "Cl": -0.53}, "charges_of_unlike_sites_e": {"C1": -0.26, "C2": -0.13, "C3": 0.11, "C4": 0.1, "C5": -0.01, "C6": 0.0, "H1": 0.08, "H2": 0.07, "H3": 0.05, "H4": 0.07, "H5": 0.02, "H6": 0.02, "H7": 0.03, "H8": 0.01, "H9": 0.03, "H10": 0.02}, "mean_basin_volumes_Å3": {"Au": 25.9, "C": 10.3, "H": 6.6, "Cl": 31.7}}, "structure": {"cell": {"a": 8.27, "c": 10.984}, "sites": [["Au", "4a", 0.0865, 0.1106, -0.0025], ["C", "4a", 0.024, 0.6684, 0.7777], ["C", "4a", 0.0821, 0.236, 0.3132], ["C", "4a", 0.1271, 0.5304, 0.7483], ["C", "4a", 0.1696, 0.7688, 0.1145], ["C", "4a", 0.2671, 0.5125, 0.8382], ["C", "4a", 0.3031, 0.6575, 0.1616], ["H", "4a", 0.0518, 0.4218, 0.7509], ["H", "4a", 0.0872, 0.8003, 0.1888], ["H", "4a", 0.0958, 0.7083, 0.0451], ["H", "4a", 0.1712, 0.5445, 0.655], ["H", "4a", 0.2215, 0.4776, 0.9276], ["H", "4a", 0.2485, 0.5485, 0.1995], ["H", "4a", 0.2829, 0.3721, 0.4833], ["H", "4a", 0.3329, 0.6261, 0.847], ["H", "4a", 0.3499, 0.4188, 0.8066], ["H", "4a", 0.377, 0.386, 0.3389], ["Cl", "4a", 0.1191, 0.7217, 0.4393]], "relaxed_in": "r²SCAN+rVV10", "starting_structure": "a measured one from the Crystallography Open Database"}, "ground_state": {"method": "r²SCAN+rVV10", "program": "our DFT code", "energy_above_hull_meV_per_atom": 158, "magnetic_order": "none"}, "notes_on_the_results": {"notes": ["The remaining notes are on the crystal's structure and ground state.", "Its volume ends 5% smaller than in the measured structure from which it began. The calculation leaves out thermal and zero-point expansion."]}, "run_times": {"this_property": ["Our DFT code, r²SCAN+rVV10 single point with Bader charges (72 atoms, 64 k-points): 45 s on 16 vCPUs (AMD EPYC)."]}}